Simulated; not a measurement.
{"formula": "CsRbNa2I4", "space_group": "P2/m", "property": "refractive index and optical absorption", "method": {"name": "r²SCAN+rVV10 by independent particles, moved to HSE06's gap, without excitons, local fields, phonons or spin–orbit coupling", "program": "dft", "known_error": "In our tests on 54 crystals with direct gaps over 1.2 eV, it missed the refractive index measured below the gap by 3% on average, while Abbe numbers were about a quarter too high, and absorption near the edge was often only half the measured."}, "notes": ["The onsets rest on HSE06's gap, which is too narrow in such halides, and leave out excitons, which lower a real edge and so take back part of that error. In our tests on five, that gap lay from 1.5 eV under the measured edge of absorption to 0.3 above it.", "The remaining notes are on the crystal's structure and ground state.", "The gap of a halide in r²SCAN+rVV10 is typically 25 to 35% too narrow, by our tests.", "With spin–orbit coupling a gap in r²SCAN+rVV10 is usually too narrow, so it needn't be nearer the real one than the gap without."], "caution": "Some of these results are doubtful; see the notes after them.", "structure": {"cell": {"a": 8.372, "b": 4.818, "c": 8.73, "beta": 108.54}, "sites": [["Cs", "1a", 0, 0, 0], ["Rb", "1e", 0.5, 0.5, 0], ["Na", "1f", 0, 0.5, 0.5], ["Na", "1g", 0.5, 0, 0.5], ["I", "2m", 0.2433, 0, 0.7107], ["I", "2n", 0.2713, 0.5, 0.2946]], "relaxed_in": "r²SCAN+rVV10", "starting_structure": "a calculated one from the Alexandria database"}, "values": {"refractive_index_at_long_wavelengths": 1.78, "electronic_permittivity": 3.16, "refractive_index_at_589_nm": 1.82, "refractive_index_at_589_nm_by_polarisation": {"along b": 1.82, "along a": 1.82, "perpendicular to the ab plane": 1.83}, "birefringence_at_long_wavelengths": 0.014, "birefringence_at_589_nm": 0.016, "abbe_number": 26, "onset_of_direct_absorption_at_1_per_μm_eV": 4.69, "onset_above_band_gap_eV": 0.03, "onset_of_direct_absorption_at_10_per_μm_eV": 5.56, "direct_absorption_at_589_nm_per_μm": 0, "efficiency_of_an_ideal_solar_cell_0.5_μm_thick_by_direct_absorption_percent": 0.0}, "ground_state": {"method": "r²SCAN+rVV10", "program": "dft", "energy_above_hull_meV_per_atom": 39, "magnetic_order": "none"}, "notes_on_the_results": {"notes": ["Every transition is moved up by 0.46 eV, which makes the least direct gap 4.65 eV, as in HSE06. That is also its band gap.", "The transition across r²SCAN+rVV10's least direct gap, at Γ, is allowed: its Kane energy 2|p|²/m is 2.98 eV, as a mean over polarisations. Another strong transition lies only 0.03 eV higher, and isn't counted.", "The polarisations' onsets lie close together: their spread, from where one reaches 1 per μm to where all do, is 0.03 eV.", "Up to 12 eV, the mean ε₂, smoothed by 0.1 eV, has peaks of 5.5 at 6.8 eV and 5.1 at 8.8 eV.", "Spin–orbit coupling, which is left out, narrows the least direct gap by 0.34 eV, and may move the onsets by as much."]}, "run_times": {"this_property": ["HSE06 single point (8 atoms, 16 k-points): 12 s on 16 vCPUs (Intel Xeon).", "r²SCAN+rVV10 single point with independent-particle optics (8 atoms, 54 k-points, 108 bands, k·p interpolation between the k-points): 80 s on 4 vCPUs (Intel Xeon).", "r²SCAN+rVV10 single point with independent-particle optics (8 atoms, 54 k-points, 1 k-point for the optics, 26 empty bands): 40 s on 4 vCPUs (Intel Xeon).", "Together these used 11 vCPU-minutes."]}}